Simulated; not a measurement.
{"formula": "La2Fe4Co13", "space_group": "R3m", "property": "plasma frequency and Fermi velocity", "method": {"name": "r²SCAN", "program": "The DFT code and BoltzTraP2 26.3.1", "known_error": "In our tests on 28 metals, its plasma frequencies missed the measured ones by 13% in the median and were mostly too high, most of all in the magnets Fe and FeSn, at 1.7 and 2.6 times the measured."}, "notes": ["BoltzTraP2 interpolated the bands from 1794 irreducible k-points. The sums over the Fermi surface are at 300 K, without spin–orbit coupling. The plasma frequency is Drude's, unscreened. All electrons are taken to have one mean free path λ, which isn't calculated. Correlations that make electrons heavier are left out.", "These are the figures of the magnetic order that is given, and can change much with that order.", "The remaining notes are on the crystal's structure and ground state.", "r²SCAN puts the magnetic metals Cr, Fe and Co too low in energy beside many of their compounds, so one that has been made can seem unstable, most of all where that element is among its competing phases.", "r²SCAN can give a metal moments that are too large, or that the real one lacks, and can choose the wrong order."], "structure": {"cell": {"a": 8.463, "c": 12.432}, "sites": [["La", "3a", 0, 0, 0], ["La", "3a", 0, 0, 0.3222], ["Fe", "3a", 0, 0, 0.5719], ["Fe", "9b", 0.1702, 0.8298, 0.4962], ["Co", "3a", 0, 0, 0.757], ["Co", "9b", 0.1681, 0.8319, 0.1565], ["Co", "9b", 0.1688, 0.8312, 0.831], ["Co", "18c", -0.0022, 0.2806, 0.6617]], "relaxed_in": "r²SCAN", "starting_structure": "a guess, made by putting other elements into another crystal's structure, and relaxing or resizing it with learned potentials"}, "values": {"plasma_frequency_eV": 2.9, "rms_fermi_velocity_1e5_m_per_s": 2.32, "resistivity_times_mean_free_path_1e-16_ohm_m2": 21.0, "lowest_plasma_frequency_eV": 2.85, "highest_plasma_frequency_eV": 3.01, "resistivity_times_mean_free_path_along_best_axis_1e-16_ohm_m2": 19.7, "resistivity_times_mean_free_path_along_worst_axis_1e-16_ohm_m2": 21.7, "spin_polarisation_of_current_percent": 80}, "ground_state": {"method": "r²SCAN", "program": "dft", "energy_above_hull_meV_per_atom": 100, "magnetic_order": "ferromagnetic"}, "notes_on_the_results": {"notes": ["The plasma frequency is 2.85 eV in the ab plane and 3.01 along c, with a root mean square of 2.90.", "The resistivity times λ is 21.7 × 10⁻¹⁶ Ω m² in the ab plane and 19.7 along c, with a harmonic mean of 21.0.", "The mean plasma frequency is 2.75 eV for the majority spin and 0.92 eV for the minority spin, which add in squares. In these sums the two spins have 0.15 and 0.67 states per eV and atom, with root-mean-square velocities of 5.15 and 0.81 × 10⁵ m/s. With one relaxation time, the current's spin polarisation is 80%, in favour of the majority spin."]}, "run_times": {"this_property": ["r²SCAN single point with band energies, 23 runs (19 atoms, 400 k-points, spin-polarised): from 38 s (bands at 100 k-points) to 3.4 min (bands at 225 k-points) on 16 vCPUs, summing to 43 min.", "BoltzTraP2, band interpolation and Boltzmann transport, 5 runs (19 atoms, 22 bands): from 5 s (50 irreducible k-points) to 26 s (1,794 irreducible k-points) on 4 vCPUs (AMD EPYC), summing to 57 s.", "Together these used 11 vCPU-hours."]}}